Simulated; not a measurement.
{"formula": "KTl3Mn2Cl9", "space_group": "P-3m1", "property": "magnetic ground state among collinear orders", "method": {"name": "r²SCAN+U+rVV10 (U = 1.7 eV on Mn)", "program": "dft", "known_error": "On oxides and halides with a U in our tests, it told rightly whether a magnet has a net moment or is an antiferromagnet in 158 of 184, missed measured ordered moments by 0.3 μB on average, and gave an order to 10 of 11 that really have none. Its competing phases and elements may have used any of our builds. Put on one zero, their energies agreed within 0.13 meV per atom in nine of ten, but about one magnetic run in fifty ended in another state."}, "notes": ["The moments are spins alone, and a site's is that within a sphere whose radius is about 0.4 of its atom's shortest bond.", "The values with spin–orbit coupling rest on a further run, with no atom moved and the spins started along c. All the others leave it out.", "The polarisation is averaged over about 0.1 eV."], "caution": "Some of these results are doubtful; see the notes after them.", "structure": {"cell": {"a": 6.98, "c": 10.045}, "sites": [["K", "1a", 0, 0, 0], ["Tl", "1b", 0, 0, 0.5], ["Tl", "2d", "1/3", "2/3", 0.2424], ["Mn", "2d", "1/3", "2/3", 0.655], ["Cl", "3f", 0.5, 0, 0.5], ["Cl", "6i", 0.1668, 0.8332, 0.7779]], "relaxed_in": "r²SCAN+U+rVV10 (U = 1.7 eV on Mn)", "starting_structure": "a calculated one from the Alexandria database"}, "values": {"magnetic_order": "ferromagnetic", "kind_of_order_is_decided_in_this_method": false, "net_moment_μB_per_formula_unit": 9.0, "magnetisation_T": 0.25, "site_moments_μB": {"Mn": 4.14}, "spin_polarisation_at_fermi_level_percent": 100, "whole_band_gap_of_the_insulating_spin_eV": 4.22, "with_spin_orbit": {"sizes_of_spin_moments_μB": {"Mn": 4.13}, "net_spin_moment_μB_per_formula_unit": 9.0}, "without_it_on_the_same_k_points": {"sizes_of_spin_moments_μB": {"Mn": 4.13}, "net_spin_moment_μB_per_formula_unit": 9.0}, "list_of_orders": [{"order": "parallel spins", "energy_meV_per_magnetic_atom": 0}, {"order": "spins opposed in none of the Mn–Mn pairs at 5.09 Å and all at 8.02 Å", "energy_meV_per_magnetic_atom": 0.2}, {"order": "spins opposed in 1/6 of the Mn–Mn pairs at 5.09 Å and 1/3 at 8.02 Å", "energy_meV_per_magnetic_atom": 30}, {"order": "spins opposed in 1/3 of the Mn–Mn pairs at 5.09 Å and 2/3 at 8.02 Å", "energy_meV_per_magnetic_atom": 68}, {"order": "spins opposed in all of the Mn–Mn pairs at 5.09 Å and none at 8.02 Å", "energy_meV_per_magnetic_atom": 170}]}, "ground_state": {"method": "r²SCAN+U+rVV10", "program": "dft", "energy_above_hull_meV_per_atom": 79}, "notes_on_the_results": {"notes": ["By their coarse meshes of k-points, the list's energies can be several meV off.", "The magnetic order is undecided, since the lowest states are too close to rank with confidence. One of them has opposed spins and no net moment, and the values are for another. The pairs that Cl bridges at over 140° are Mn–Cl–Mn at 5.09 Å (180°).", "This is the lowest state found from nine collinear starts. The list's distances and energies, per Mn, are from rougher runs with fewer k-points, on the structure relaxed from parallel spins. With the full k-points, and relaxed only where that promised a gain, the best other state lies 0.2 meV per Mn higher. The list leaves out further states, from +70 up.", "The electrons with a U may settle in several states, and this is the lowest that a search found in this cell.", "The ground state's Fermi level lies about 0.2 eV below a gap of about 2.9 eV, with 1 hole between them for every 15 atoms. It is a half-metal, with its gap in the minority spin.", "The crystal comes out as a metal with its U, which suits insulators: a U favours moments, and an order of charges or orbitals that would open a gap can be missed."]}}